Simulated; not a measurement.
{"material": "amorphous Al₂Zr₂O₇ on 3C-SiC", "family": "amorphous insulators on silicon, germanium and other cubic channels", "design": {"channel": "3C-SiC", "host": "Al", "guest": "Zr", "share": 0.5, "nitrogen": 0}, "what": "one cell of amorphous Al₂Zr₂O₇", "formula": "Al20Zr20O70", "method": "Quenched from the melt with the learned potential PET-MAD, which also gave the vibrations, and relaxed with its cell in r²SCAN (our DFT code). The gap with vibrations is from one snapshot, so its difference from the gap at rest is noisy. A gap is at Γ. It passes over one filled level for every 20 anions, and up to as many empty ones that are spread over fewer than ten atoms. The optical permittivity is from r²SCAN in VASP.", "check_against_measurements": {"summary": "This method failed its check, against internal photoemission from one group on 12 channels and photoemission from seven groups on silicon. Between channels, a change in the insulator's conduction edge over the channel's valence edge was 0.68 eV off (root mean square), where 0.5 was allowed and predicting no change gives 0.70. A change of insulator was 0.69 eV off for electrons, against 0.64, and 0.87 for holes, against 0.92. Without silica, both were about twice as far off as predicting no change. Against internal photoemission, the conduction edges of insulators other than silica lay 0.5 eV too low on silicon, on average, and 0.5 eV too high on germanium. Barriers for holes were 0.7 eV too high on average, and Al₂O₃'s and HfO₂'s on silicon 0.9 to 2.3 eV too high. Nine of the alloy channels weren't compared, SiGe among them. The channel's gap, which the barrier for electrons subtracts, is unchecked, as are the density, the permittivity and the bonds.", "properties": {}}, "caveats": ["By our own rule, a cell is partly crystallised if its cations' strongest Bragg peak is over half a perfect crystal's. Glassy ones have 0.15 to 0.4 of it, and some lie between.", "The hybrid's gaps of these glasses can miss those of real films by about 2 eV either way. Silica's is 9.9 eV against a measured 8.9 (Afanas'ev and Stesmans, 2000)."], "quench_ps": 14.1, "partly_crystallised": false, "density_g_cm3": 4.307, "optical_permittivity_zz": 3.628, "gap_ev": {"r2scan": 4.107, "hse06": 5.213, "dielectric_dependent_pbe0": 6.231, "dielectric_dependent_pbe0_with_vibrations": 6.466}, "cations": {"Al": {"anions_around": 4.45, "median_bond_angstrom": 1.806}, "Zr": {"anions_around": 6.75, "median_bond_angstrom": 2.164}}, "largest_force_left_ev_angstrom": 0.043, "structure_from_learned_potential": {"lattice_angstrom": [[11.041, 0.0, 0.0], [0.0, 11.041, 0.0], [0.0, 0.0, 11.041]], "sites_fractional": [["Al", 0.862, 0.4764, 0.4192], ["O", 0.3898, 0.5803, 0.7551], ["O", 0.0517, 0.2258, 0.9147], ["Zr", 0.3527, 0.3393, 0.4485], ["O", 0.1719, 0.4404, 0.0273], ["Zr", 0.8201, 0.8999, 0.119], ["O", 0.7203, 0.0366, 0.7449], ["O", 0.3042, 0.981, 0.4806], ["Zr", 0.8147, 0.4277, 0.1421], ["O", 0.8967, 0.0537, 0.544], ["O", 0.5213, 0.9832, 0.9116], ["O", 0.7814, 0.9855, 0.2898], ["O", 0.1331, 0.0425, 0.6563], ["Zr", 0.1667, 0.2255, 0.7568], ["O", 0.5887, 0.6885, 0.6123], ["Al", 0.9634, 0.1867, 0.0503], ["O", 0.7818, 0.7045, 0.115], ["Zr", 0.6154, 0.1309, 0.5907], ["O", 0.0705, 0.1382, 0.4194], ["O", 0.0142, 0.1386, 0.2012], ["Zr", 0.5819, 0.6888, 0.077], ["O", 0.4724, 0.1812, 0.4468], ["O", 0.3488, 0.31, 0.815], ["Zr", 0.8061, 0.6742, 0.9173], ["O", 0.7053, 0.5289, 0.0076], ["Al", 0.6782, 0.9889, 0.892], ["O", 0.7565, 0.5087, 0.5409], ["Al", 0.7396, 0.4217, 0.678], ["O", 0.4236, 0.803, 0.0729], ["Zr", 0.505, 0.9779, 0.1027], ["O", 0.6297, 0.3635, 0.1244], ["O", 0.9253, 0.5473, 0.0157], ["Zr", 0.5844, 0.5895, 0.422], ["Al", 0.9485, 0.6769, 0.1378], ["Zr", 0.9844, 0.7652, 0.661], ["O", 0.2983, 0.1425, 0.2711], ["Al", 0.5444, 0.6239, 0.751], ["Al", 0.1434, 0.5848, 0.5218], ["O", 0.236, 0.8175, 0.2512], ["O", 0.1706, 0.3382, 0.321], ["O", 0.9899, 0.3514, 0.1192], ["O", 0.6823, 0.276, 0.6529], ["Al", 0.012, 0.9165, 0.932], ["O", 0.152, 0.6781, 0.6504], ["O", 0.2374, 0.4626, 0.518], ["Zr", 0.9883, 0.4052, 0.9024], ["Al", 0.4286, 0.4765, 0.1599], ["O", 0.5487, 0.1634, 0.1847], ["O", 0.0173, 0.2631, 0.6583], ["O", 0.6282, 0.9534, 0.5056], ["Al", 0.0556, 0.0201, 0.5237], ["Al", 0.3976, 0.2234, 0.1555], ["O", 0.491, 0.9617, 0.298], ["Al", 0.1427, 0.1809, 0.2833], ["O", 0.1079, 0.6535, 0.1344], ["O", 0.7586, 0.8595, 0.9315], ["Al", 0.673, 0.8065, 0.5508], ["O", 0.7046, 0.1833, 0.4307], ["O", 0.1409, 0.422, 0.7954], ["O", 0.7252, 0.4557, 0.32], ["O", 0.1542, 0.6615, 0.3864], ["Zr", 0.6127, 0.2961, 0.3209], ["Zr", 0.3114, 0.9905, 0.6589], ["O", 0.6343, 0.853, 0.1674], ["O", 0.968, 0.9138, 0.7713], ["O", 0.9622, 0.8112, 0.2365], ["O", 0.9315, 0.0259, 0.0144], ["O", 0.5194, 0.4171, 0.4611], ["Zr", 0.8699, 0.1427, 0.356], ["Al", 0.0904, 0.8027, 0.3322], ["O", 0.9168, 0.3215, 0.409], ["O", 0.6745, 0.7562, 0.397], ["O", 0.7762, 0.2362, 0.2226], ["O", 0.8553, 0.425, 0.7895], ["O", 0.5424, 0.5832, 0.2222], ["Zr", 0.0753, 0.3302, 0.5106], ["O", 0.816, 0.83, 0.6162], ["Al", 0.641, 0.9082, 0.3382], ["Al", 0.6839, 0.206, 0.077], ["O", 0.695, 0.0454, 0.0473], ["Al", 0.8479, 0.98, 0.675], ["O", 0.5915, 0.2303, 0.9316], ["Al", 0.278, 0.6931, 0.7548], ["O", 0.3729, 0.1021, 0.0499], ["O", 0.8232, 0.2723, 0.0067], ["O", 0.2461, 0.2451, 0.5702], ["O", 0.3368, 0.832, 0.7245], ["Zr", 0.4276, 0.1486, 0.8752], ["O", 0.2317, 0.658, 0.9047], ["O", 0.9171, 0.658, 0.7739], ["Zr", 0.2356, 0.7685, 0.0553], ["O", 0.398, 0.3484, 0.0463], ["O", 0.9334, 0.54, 0.2584], ["O", 0.0014, 0.5136, 0.5093], ["O", 0.2991, 0.5545, 0.2161], ["Zr", 0.114, 0.4773, 0.1917], ["O", 0.4567, 0.5485, 0.0068], ["O", 0.4246, 0.347, 0.2668], ["Al", 0.3018, 0.6812, 0.3186], ["O", 0.4208, 0.66, 0.4171], ["O", 0.2673, 0.0854, 0.8222], ["Al", 0.3918, 0.0554, 0.3772], ["O", 0.6121, 0.694, 0.8812], ["O", 0.053, 0.8658, 0.4781], ["O", 0.4663, 0.0952, 0.6935], ["Zr", 0.2925, 0.4667, 0.8989], ["O", 0.6153, 0.4791, 0.7703], ["O", 0.9521, 0.7835, 0.0012], ["Zr", 0.5789, 0.4124, 0.9432], ["O", 0.163, 0.9017, 0.9734]]}, "structure_after_r2scan": {"lattice_angstrom": [[11.084, -0.066, -0.031], [-0.066, 11.153, 0.043], [-0.031, 0.043, 10.866]], "sites_fractional": [["Al", 0.863, 0.4748, 0.4196], ["O", 0.3893, 0.5803, 0.7529], ["O", 0.0512, 0.2291, 0.9157], ["Zr", 0.3552, 0.3411, 0.4519], ["O", 0.1677, 0.4462, 0.0235], ["Zr", 0.82, 0.8985, 0.1206], ["O", 0.7227, 0.0356, 0.7442], ["O", 0.3015, 0.9845, 0.4781], ["Zr", 0.8136, 0.427, 0.1408], ["O", 0.8979, 0.0502, 0.5424], ["O", 0.5215, 0.9841, 0.9091], ["O", 0.7822, 0.9862, 0.2902], ["O", 0.1332, 0.0432, 0.6574], ["Zr", 0.1662, 0.2238, 0.7575], ["O", 0.5907, 0.686, 0.6117], ["Al", 0.9595, 0.187, 0.048], ["O", 0.7803, 0.7046, 0.1164], ["Zr", 0.6179, 0.1295, 0.5924], ["O", 0.0706, 0.1394, 0.4186], ["O", 0.0123, 0.1411, 0.1994], ["Zr", 0.5817, 0.6904, 0.0774], ["O", 0.4737, 0.1827, 0.4467], ["O", 0.3493, 0.3097, 0.8155], ["Zr", 0.8064, 0.674, 0.9162], ["O", 0.7062, 0.5277, 0.0066], ["Al", 0.6779, 0.9872, 0.8921], ["O", 0.7579, 0.5091, 0.5408], ["Al", 0.7385, 0.4212, 0.6783], ["O", 0.4252, 0.8025, 0.073], ["Zr", 0.5046, 0.9779, 0.1019], ["O", 0.6294, 0.3622, 0.1239], ["O", 0.9245, 0.5496, 0.0158], ["Zr", 0.5843, 0.5896, 0.4219], ["Al", 0.9475, 0.6773, 0.1396], ["Zr", 0.9873, 0.7664, 0.6603], ["O", 0.2972, 0.1443, 0.2693], ["Al", 0.5442, 0.621, 0.7503], ["Al", 0.1431, 0.5816, 0.5251], ["O", 0.2387, 0.8155, 0.252], ["O", 0.17, 0.3375, 0.3172], ["O", 0.988, 0.354, 0.118], ["O", 0.6794, 0.2767, 0.6554], ["Al", 0.0123, 0.9167, 0.9332], ["O", 0.1521, 0.6767, 0.6523], ["O", 0.2381, 0.4632, 0.5143], ["Zr", 0.9911, 0.4083, 0.9013], ["Al", 0.4256, 0.4776, 0.1615], ["O", 0.5476, 0.1652, 0.186], ["O", 0.0177, 0.2586, 0.656], ["O", 0.631, 0.9517, 0.5076], ["Al", 0.056, 0.0206, 0.523], ["Al", 0.3978, 0.2243, 0.1546], ["O", 0.4915, 0.9643, 0.2992], ["Al", 0.1424, 0.1824, 0.2808], ["O", 0.1064, 0.6547, 0.135], ["O", 0.7547, 0.8585, 0.9325], ["Al", 0.6736, 0.8054, 0.5514], ["O", 0.7055, 0.1818, 0.4322], ["O", 0.1421, 0.4203, 0.7901], ["O", 0.727, 0.4534, 0.3188], ["O", 0.1538, 0.6626, 0.3897], ["Zr", 0.6132, 0.2952, 0.322], ["Zr", 0.3091, 0.9907, 0.6586], ["O", 0.6342, 0.854, 0.1687], ["O", 0.9688, 0.9131, 0.771], ["O", 0.9629, 0.8107, 0.2388], ["O", 0.9307, 0.0251, 0.0132], ["O", 0.5212, 0.4185, 0.4651], ["Zr", 0.87, 0.1431, 0.3567], ["Al", 0.0931, 0.803, 0.3334], ["O", 0.9164, 0.3212, 0.4092], ["O", 0.6732, 0.7571, 0.3958], ["O", 0.7748, 0.2359, 0.2228], ["O", 0.8567, 0.4264, 0.7879], ["O", 0.542, 0.5815, 0.2231], ["Zr", 0.0765, 0.33, 0.5091], ["O", 0.8166, 0.827, 0.6174], ["Al", 0.641, 0.9092, 0.3384], ["Al", 0.6827, 0.2055, 0.0763], ["O", 0.6937, 0.0464, 0.0475], ["Al", 0.8478, 0.9761, 0.6744], ["O", 0.5885, 0.2334, 0.9324], ["Al", 0.2801, 0.6935, 0.7542], ["O", 0.3761, 0.1025, 0.0489], ["O", 0.8213, 0.2704, 0.0052], ["O", 0.2466, 0.2464, 0.5716], ["O", 0.3357, 0.8328, 0.7245], ["Zr", 0.4292, 0.1488, 0.8714], ["O", 0.2353, 0.6566, 0.9055], ["O", 0.9222, 0.6587, 0.7758], ["Zr", 0.2364, 0.7675, 0.0554], ["O", 0.3918, 0.351, 0.0481], ["O", 0.9334, 0.5403, 0.2599], ["O", 0.0026, 0.5097, 0.5105], ["O", 0.2977, 0.5558, 0.2162], ["Zr", 0.1113, 0.4785, 0.1915], ["O", 0.4575, 0.5478, 0.0064], ["O", 0.4259, 0.3477, 0.2683], ["Al", 0.3011, 0.6796, 0.3213], ["O", 0.4215, 0.6586, 0.4191], ["O", 0.2676, 0.086, 0.8236], ["Al", 0.3925, 0.0586, 0.3762], ["O", 0.6117, 0.6917, 0.8808], ["O", 0.0556, 0.867, 0.48], ["O", 0.4652, 0.0937, 0.6904], ["Zr", 0.2929, 0.4653, 0.8971], ["O", 0.6142, 0.4785, 0.7689], ["O", 0.9493, 0.7846, 0.0011], ["Zr", 0.5774, 0.4135, 0.9446], ["O", 0.1625, 0.8995, 0.9741]]}, "run_times": ["r²SCAN and HSE06 on the channel's crystal in our DFT code (8 atoms): 9 s on 16 vCPUs (AMD EPYC).", "melt, quench and vibrations of the glass with PET-MAD, 6 runs (110 atoms): 1,083 to 4,447 s each on 4 vCPUs (AMD EPYC, Intel Xeon).", "r²SCAN relaxation of the glass in our DFT code, 6 runs (110 atoms): 102 to 348 s each on 16 vCPUs (AMD EPYC, Intel Xeon).", "levels of the glass in our DFT code, once with HSE06 and twice with dielectric-dependent PBE0, 6 runs (110 atoms): 188 to 1,112 s each on 16 vCPUs (AMD EPYC, Intel Xeon).", "melt and quench of the insulator on the channel with PET-MAD, 10 runs (238 atoms): 722 to 1,669 s each on 16 vCPUs (AMD EPYC, Intel Xeon).", "r²SCAN relaxation of the stack in our DFT code, 10 runs (238 atoms): 78 to 240 s each on 16 vCPUs (AMD EPYC, Intel Xeon)."]}